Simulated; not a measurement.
{"film": "amorphous In–Ga oxide (In:Ga = 1:2)", "defect": "one added F", "series": "Added F atoms in amorphous In–Ga oxide (In:Ga = 1:2), from site to site", "method": "Plane-wave PAW DFT in our DFT code, at the one k-point (¼, ¼, ¼) and at the film's own fixed lattice. r²SCAN found the structures, with the middle of a smooth cutoff at 330 eV in the searches and then at 540 eV. HSE06, DD-PBE0 and HISS are single points at those structures, at 510 eV. DD-PBE0 has 1/ε∞ = 0.284 of exact exchange, by the film's calculated ε∞, and HISS is a double range-separated hybrid. An even number of electrons was relaxed without spin, and then tested for a lower magnetic state in r²SCAN, but not in the hybrids. \"HSE06, relaxed\" is no single point, but has each structure converged again in HSE06. At each charge DFT relaxed starting structures about the site. Where a first round of those gave a form of the wanted sort, with an even number of electrons, a learned potential proposed more. The lowest form of that sort was taken, which needn't be the lowest in the cell. Where hops were searched, it then settled, step by step, into any lower minimum that it reaches with its charge kept, either over less than 0.2 eV or, if that minimum is no hop away, by a way no higher than its lowest hop. The film wasn't annealed about it. Only the ion F⁻ was searched, between the film's atoms or in the place of an O that it pushes out. The first starts lay within about 3.5 Å of the chosen O, and were followed wherever they relaxed to. A formation energy has the Fermi level at the same method's conduction edge, counts F from ½F₂ at rest, and has Kumagai and Oba's correction for a charge's images. The edges are from a 2×2×2 mesh through Γ. Electrons that spread over more than a quarter of the atoms are the band's, and give no value. Atoms' charges and spins, lengths and harmonic wavenumbers are r²SCAN's, the last with all but the defect's own atoms held. A free energy adds the ideal gases, those atoms' modes and an O₂'s spin states, less the chosen O's three modes for each O of the film that those atoms include or replace, and no other change in the film's vibrations or edges. To see whether the glass itself had relaxed, each of r²SCAN's forms was undone and relaxed, which can miss a gain. A form one hop away wasn't, and may include one. It's the end of a hop that was recorded, and others may end lower. In, Ga and Zn count as bonded to O, F or N within 2.65, 2.35 and 2.5 Å, and to Cl within 0.35 more. Two anions are bonded within 2.1 Å, or 2.3 with Cl. A metal's count of O leaves out an added O₂. Its bond to O is broken or made if it passes that length by 0.15 Å on both sides. Coordinates are in Å from the middle of the defect's anions, or from the O that has most of a lone hole, as are a form's distances to the chosen site and to other forms. The film's change leaves out any atom that is added or taken out, with its bonds.", "film's_making": "The film is modelled by 8 cubic, periodic and stoichiometric cells of 180 atoms, with no surface and no hydrogen of their own. A learned potential cooled each from a melt, at 10 K/ps from 1,900 to 700 K, at no pressure. r²SCAN relaxed the cells to zero pressure, though a cube keeps a shear stress of about 1 GPa, and aged them: it put a vacancy (neutral, and +2) or a proton at each O, or a hydride beside each metal atom, relaxed, undid that and relaxed again, and kept any form that was over 0.04 eV lower with no O–O or metal–metal bond. A wider search can still find lower ones. A sputtered or ALD film isn't made so, and its structure may differ.", "known_errors": "At 30 sites of ten such defects in three compositions, r²SCAN's search was repeated with up to twice the starts and other random shakes. Of their 55 forms, 51 kept their energy within 0.05 eV. The other four differed by 0.3 to 0.5 eV (20 to 35% of r²SCAN's mean gap), two each way, so a search can miss a lower form. In cells four times as large, relaxed again in r²SCAN at the lower cutoff and with no new search, 55 formation energies moved by 0.13 eV, and 39 levels by 0.12 (root mean squares; both about 9% of that gap). Those of charged added O, of two holes and of two trapped electrons moved by up to 0.5. At the same structures, 16 r²SCAN levels differed in VASP by 0.04 eV, and 47 formation energies by 0.08 (root mean squares; 3 and 6% of that gap).", "lab_check": "No energy or level of this defect in an amorphous film was compared with a measurement, so those and their trends with composition are unchecked. In crystals, the enthalpies of making ZnF₂ and GaF₃ from their metals' oxides and F₂, with O₂ given off, were compared with measured ones, at 298 K and with r²SCAN's harmonic modes. HSE06's were 2.5% off (0.05 eV for each F; a root mean square), within our bar of 0.2 eV, r²SCAN's and DD-PBE0's 3%, and HISS's 6%. HSE06's gap of amorphous InGaZnO₄ is 21% under measured ones, and DD-PBE0's and HISS's are 8 to 9% over.", "cell": {"atoms": "In24 Ga48 O108", "side_Å": 13.02, "film's_density_g/cm³": 5.82}, "site": "cell 1, site 140, an O that was chosen at random, apart from its cell's others", "cell's_gap_eV": {"r²SCAN": 1.71, "HSE06": 2.76, "DD-PBE0": 3.79, "HISS": 3.72, "HSE06, relaxed": 2.85}, "calculated_static_permittivity_in_the_correction": 12.8, "charges": [{"charge": "−1", "starting_structures": "45", "it_is": "a fluoride ion", "its_anions": [{"atom": "F", "its_metals_(and_how_many_O_each_has)": "Ga at 1.95 Å (4 O), In at 2.11 Å (5 O)", "Bader_charge_e": -0.79}], "from_the_chosen_site_Å": 5.71, "film's_change": {"furthest_move": "Ga by 0.27 Å"}, "atoms_within_3.5_Å_xyz": "F 0.00 0.00 0.00; Ga 1.09 -1.29 0.96; In -0.61 1.61 -1.22; O 2.59 -0.66 -0.03; O 0.01 -2.67 0.35; O 0.70 -0.40 2.58; O -1.18 2.35 0.95; O -2.64 0.95 -0.86; O 1.52 1.84 -1.75; O -0.30 -1.87 -2.38; Ga -2.73 1.37 0.89; Ga 2.74 0.24 -1.71; O -2.56 -0.08 2.04; O -0.55 0.99 -3.18", "its_own_atoms'_wavenumbers_cm⁻¹": [469, 193, 190], "formation_energy_eV": {"r²SCAN": -3.62, "HSE06": -3.63, "DD-PBE0": -4.12, "HISS": -4.33, "HSE06, relaxed": -3.66}, "of_which_the_images'_correction_in_r²SCAN_eV": 0.12, "to_add_for_a_free_energy_eV": {"against": "1 bar of F₂", "100 °C": 0.32, "250 °C": 0.44}}], "note_on_the_runs": "A run of rough relaxations has up to four, with the time of all and the steps of the longest.", "run_times": ["rough r²SCAN relaxations of a search, in our DFT code, 13 runs (180 to 181 atoms): 80 to 1,034 s each on 4 vCPUs (AMD EPYC, Intel Xeon).", "relaxations with a learned potential, and not DFT (181 atoms): 9 s on one shared H100.", "r²SCAN relaxation and single point, in our DFT code (181 atoms): 310 s on 8 vCPUs (AMD EPYC).", "single points in HSE06, DD-PBE0, HISS, with the search for lower states, in our DFT code (181 atoms): 45 s on one H100.", "HSE06 relaxation and single point, in our DFT code (181 atoms): 26 s on one H100.", "r²SCAN force constants by finite differences, in our DFT code, 2 runs (180 to 181 atoms): 216 to 472 s each on 8 vCPUs (AMD EPYC, Intel Xeon).", "the molecule F₂ in each method, with its modes, in our DFT code (2 atoms): 392 s on 8 vCPUs (Intel Xeon).", "rough r²SCAN relaxations of a search, in our DFT code (180 atoms): 9 s on one H200.", "r²SCAN relaxation and single point, in our DFT code (180 atoms): 16 s on one H200.", "single points in HSE06, DD-PBE0, HISS, with the search for lower states, in our DFT code (180 atoms): 53 s on one H200.", "HSE06 relaxation and single point, in our DFT code (180 atoms): 28 s on one H200.", "single points in r²SCAN, HSE06, DD-PBE0, HISS, with the search for lower states, in our DFT code (180 atoms): 131 s on one H200.", "single points in HSE06, with the search for lower states, in our DFT code (180 atoms): 37 s on one H200."]}